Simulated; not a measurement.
{"formula": "BaTiO3", "space_group": "Amm2", "property": "point defect", "of": {"defect": "F on O's site", "site": ["O", "4e", 0.5, 0.243, 0.2713]}, "method": {"name": "HSE06 supercell at one k-point, with the atoms relaxed from where r²SCAN left them after a search in PBEsol, and corrected for its size, with r²SCAN's changes of energy in a larger supercell of 130 atoms", "program": "VASP 6.6.1, with our DFT code for the band gap and the permittivities, and pydefect 0.10.1 for the correction", "known_error": "Twenty donors' levels were 0.13 eV from measured ones on average, but the eight deeper than 0.1 eV were 0.3 off and the worst 1.2; those tests had no larger supercell and no relaxation in the hybrid."}, "notes": ["Only the nearest neighbours are listed, so longer bonds may be left out. An element's sites are numbered in the order in which the structure lists them.", "In such a compound of Ti, HSE06's gap may be too wide as well as too narrow, and the levels' depths err with it.", "The remaining notes are on the crystal's structure and ground state.", "The gap in r²SCAN is typically 20 to 30% too narrow, by our tests."], "caution": "Some of these results are doubtful; see the notes after them.", "structure": {"cell": {"a": 3.963, "b": 5.716, "c": 5.749}, "sites": [["Ba", "2a", 0, 0, 0], ["Ti", "2b", 0.5, 0, 0.4844], ["O", "2a", 0, 0, 0.5181], ["O", "4e", 0.5, 0.243, 0.2713]], "relaxed_in": "r²SCAN", "starting_structure": "a measured one from the Crystallography Open Database"}, "values": {"host_band_gap_eV": 3.92, "stable_charges": [1, 0], "further_charges_may_be_stable": true, "transition_levels": [{"charges": "+1/0", "above_valence_band_eV": 3.29, "below_conduction_band_eV": 0.63}], "capture_of_a_carrier": {"charge_before": 0, "captures": "hole", "zero_phonon_line_eV": 3.29, "relaxation_energy_eV": 0.72, "mean_phonon_energy_meV": 84, "huang_rhys_factor": 8.5, "classical_barrier_to_nonradiative_capture_eV": 2.3, "emission_peak_if_radiative_eV": 2.57, "emission_width_at_300_K_eV": 0.6}}, "ground_state": {"method": "r²SCAN", "program": "our DFT code", "energy_above_hull_meV_per_atom": 0, "magnetic_order": "none"}, "notes_on_the_results": {"notes": ["By its imaginary polar vibration the perfect crystal would distort at 0 K, and these numbers are for the undistorted form.", "Charges from +1 to −1 were calculated, in a supercell of 60 atoms whose images lie 9.8 Å apart. There, at one mean-value k-point, away from Γ, VASP relaxed 17 defect structures with PBEsol, and then, with r²SCAN, the best at each charge that the defect held. A relaxation stops, often at its first step in the second functional, once it is predicted to gain under 4 meV more in the first or 8 meV in the second, and that gain is counted. One that runs out of steps may have up to 50 meV left. The size correction (after Kumagai and Oba) uses a static permittivity taken as 22 to over 200 by axis. In our DFT code's perturbation theory with r²SCAN a polar vibration is imaginary, at 74i cm⁻¹, so the crystal has no static permittivity of its own, and that vibration is taken as real and very soft. Each of two sites of O had its own search through the charges. The numbers here are for the site O2, on which the defect costs least in r²SCAN, to within 0.05 eV, at a charge of 0.", "VASP then relaxed the perfect cell and two of the defect's structures in HSE06, on the same lattice. The perfect cell's atoms moved by up to 0.03 Å, which gained 0.11 eV, and the defect's structures were given the same moves beforehand. The valence-band top is the perfect cell's highest level, moved by r²SCAN's step from its k-point to the true top. The gap of 3.92 eV is HSE06's by our DFT code on r²SCAN's structure, plus the 0.17 eV by which relaxing widened it at the cell's k-point.", "With r²SCAN, VASP also relaxed the states that are stable or nearly so in a larger supercell, of 130 atoms whose images lie 12.6 Å apart, and corrected them likewise. That changed their energies by +0.02 eV at +1 and −0.08 eV at 0. HSE06 wasn't run in that cell, and its energies at those charges are given the same changes.", "As the Fermi level rises through the gap, the defect's charge goes from +1 to 0. (+1/0) lies 3.29 eV above the valence-band top and 0.63 eV below the conduction-band bottom. No negative state was found to be stable in the gap (but no starting structure put a second electron into the first one's distortion).", "Counting from the valence-band top, the study from r²SCAN's energies, in HSE06's gap of 3.75 eV on r²SCAN's structure, has (+1/0) at 3.43 eV. That study's energy at a charge of 0 isn't plain r²SCAN's, whose self-interaction tends to spread a carrier. The trapped electron's energy is taken from its orbital, as calculated in the same structure without that carrier. Not all of that study's levels are settled.", "At a charge of +1, it has 2 Ti at 2.20 to 2.25 Å and 4 Ba at 2.77 to 2.88 Å, where O had 2 Ti at 1.82 to 2.24 Å and 4 Ba at 2.79 to 2.89 Å. At a charge of 0, with one unpaired electron and 75% of the atoms' spin on one Ti, it has 2 Ti at 2.20 to 2.23 Å and 4 Ba at 2.79 to 2.88 Å, where O had 2 Ti at 1.82 to 2.24 Å and 4 Ba at 2.79 to 2.89 Å.", "The defect's own relaxation in HSE06 gained 0.04 eV at +1 and 0.11 eV at 0. With self-interaction taken out, the study in r²SCAN traps an electron 0.32 eV from the conduction-band bottom, at a charge of 0. Methods can differ by half an eV or more on such a carrier, even on one structure.", "At a charge of 0 the defect can capture a hole from the valence-band top, which frees 3.29 eV. The atoms then move, by 1.3 amu^½ Å in mass-weighted distance, and give 0.72 eV to phonons, so the emission peaks at 2.57 eV. Of that relaxation, 0.16 eV is the correction for the cell's size, mostly for the ions' polarisation beyond it. The motion and its forces are only those within the cell. By the forces that set off that motion, the phonons' mean energy is 84 meV, and so the Huang–Rhys factor is 8.5. That makes the band 0.58 eV wide at half its height in the cold, and 0.60 eV at 300 K. The two states' parabolas cross 2.3 eV up, which is the classical barrier to capture without light. Any error in HSE06's gap passes into these energies. Stiff modes rule the phonons' mean energy, so the Huang–Rhys factor is a lower bound. In our one test, HSE06 put the emission of C in GaN 0.6 eV too low.", "At a charge of −1 the extra electrons spread widely from each of the search's usual starting structures that settled in PBEsol, whose conduction band lies too low. So four distorted starting structures were relaxed again at a k-point where that band lies 0.16 eV higher. None gave a settled structure with those electrons localised in the gap. A DX centre isn't ruled out.", "The levels on the other site are only for information, and are from r²SCAN's energies in the first supercell, counted from HSE06's valence-band top. On O1 it costs 0.08 eV more in mid-gap, and has (+1/0) at 3.61 eV."]}, "run_times": {"this_property": ["Our DFT code, r²SCAN single point, 2 runs (5 atoms): 5 s (128 k-points) and 9 s (600 k-points) on 4 vCPUs (AMD EPYC).", "Our DFT code, HSE06 single point with band energies (5 atoms, 128 k-points, bands at 1 k-point): 14 s on 16 vCPUs (AMD EPYC).", "Our DFT code, r²SCAN single point with band energies (5 atoms, 250 k-points, bands at 4 k-points): 5 s on 4 vCPUs (AMD EPYC).", "Our DFT code, r²SCAN DFPT Γ-point phonons, permittivity and Born charges with their ground state (5 atoms, 128 k-points, further k-points of its own for the field's response): 18 s on 4 vCPUs (AMD EPYC).", "pydefect, finite-size charge corrections, 33 runs: 2 to 4 s each on 4 vCPUs (AMD EPYC), summing to 1.7 min.", "Its runs, timed or not, include those on the perfect crystal, and the semilocal search for the defect's structures."]}}